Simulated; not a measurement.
{"material": "amorphous SiO₂/largely crystalline HfO₂ with an oxide layer of 50% Mg and 50% Nb", "family": "dipole layers between amorphous silica and largely crystalline hafnia", "design": {"dopant": "Nb", "codopant": "Mg", "share": 50}, "added_cations_1e14_per_cm2": {"Mg": 3.63, "Nb": 3.63}, "method": "Learned potentials made this structure. NEP89 quenched the two films, and PET-MAD relaxed them, and then, with every mass set to 25 u, melted the middle of the stack at 5000 K, held it at 3200 K for 4.5 ps, cooled it to 1400 K in 9 ps and then to 100 K, and relaxed it. r²SCAN at 500 eV (PAW, Γ point, dipole correction) then relaxed it for up to 12 steps, towards 0.12 eV/Å. Atoms tagged 0 stayed where the potentials put them, and those tagged 2 moved as one body. The undoped stacks' and crystalline oxides' values were calculated beforehand in the DFT code, with the same PAW files. A threshold shift is the vacuum step of a blank, which is the same stack with a layer of HfO₂, less this stack's.", "check_against_measurements": "This method missed its check: for six elements, differences between mean shifts were 0.32 V off, where 0.25 was allowed and predicting no change gives 0.44. That supports a large change's direction, and not its size. The other quantities are unchecked. No measured shift was compared for Nb.", "limits": "There is no silicon channel, gate metal or fixed charge, and the layer was put at the interface by hand. The potentials have no explicit long-range electrostatics. PET-MAD's energies favour large dipoles more than r²SCAN's do, so it probably exaggerates differences between layers. The slab's free faces can set its gap. The melt's height is fixed by an assumed volume for each oxide, which the added thickness mostly repeats.", "note": "This is one small glass. Its step scatters from glass to glass by 0.6 to 1.2 V, depending on the layer, so only the mean of many is a prediction. A state's shares are as the DFT code divides it among the atoms, and another division would give other shares.", "zero_of_the_shifts": "The blank only adds HfO₂ to HfO₂, which should shift nothing, yet its vacuum step lies 0.26 ± 0.05 V from that of the stack with no layer, for an unknown cause. So the zero of these shifts is unsure by about that much, and those from the blank were mostly more negative than the measured ones. This layer's mean shift is negative from the blank and positive from the stack with no layer, so the calculation doesn't show which way it moves a threshold.", "threshold_shift_of_all_cells_V": {"mean": -0.062, "standard_error": 0.082, "cells": 128, "mean_from_the_stack_with_no_layer": 0.203}, "r2SCAN": {"vacuum_step_hafnia_less_silica_eV": -1.081, "slab_gap_eV": 3.789, "highest_filled_state_shares": {"O": 0.95, "Si": 0.0, "Hf": 0.04, "Nb": 0.0, "Mg": 0.0}, "lowest_empty_state_shares": {"O": 0.32, "Si": 0.0, "Hf": 0.11, "Nb": 0.57, "Mg": 0.01}, "threshold_shift_V": -0.621, "largest_force_left_eV_per_angstrom": 0.095, "dopants": {"Mg": {"effective_coordination_number": 4.04, "oxygen_bond_angstrom": 1.993, "share_of_its_oxygens_on_Si": 0.29, "share_of_its_oxygens_on_Hf": 0.76}, "Nb": {"effective_coordination_number": 4.68, "oxygen_bond_angstrom": 1.92, "share_of_its_oxygens_on_Si": 0.21, "share_of_its_oxygens_on_Hf": 0.68}}, "Si_O_Si_bridges": 43, "oxygens_on_one_Si": 10, "O_O_bonds": 0}, "structure_from_the_learned_potentials": {"cell_angstrom": [10.5, 10.5, 29.0], "elements": "O O O O O Si Si Si Si O Si Si O O O O O O O O Si Si O O Si Si O O O O Si O O Si Si O O Si O O Si Si Si Si O Si O O O O O O Si Si O O O Si O O O O O Si O O O O O Si O O Hf O Hf Hf Hf Hf O O O O O O O O O O O Hf O O O O O O O O O O O O O O Hf Hf Hf O O O O O Hf Hf Hf O O O O O Hf Hf Hf Hf Hf Hf O Hf O Hf Hf O O O O O Hf Hf O O Hf O O O O Nb O O O O Nb O O O O O O Mg O O Nb Mg O Mg Mg Nb", "tags": "0110100111100100111001010110001111000011111110111000011100000000001110012211112111212112212221211212122112122121212112121221222211221111212221121111111111111111111111", "positions_angstrom": [[1.5, 6.109, 8.617], [4.207, 0.164, 12.946], [8.368, 1.429, 12.038], [9.453, 1.032, 5.29], [8.02, 8.127, 10.957], [4.208, 8.184, 6.296], [9.647, 2.476, 6.085], [9.031, 6.62, 13.632], [9.624, 8.227, 11.26], [4.062, 9.484, 10.612], [7.956, 4.631, 9.536], [3.072, 6.487, 8.484], [7.533, 4.379, 7.987], [9.955, 7.143, 12.405], [8.498, 3.562, 5.672], [2.8, 2.696, 7.61], [3.838, 10.22, 15.578], [1.298, 3.894, 11.293], [5.488, 7.434, 11.654], [9.347, 2.106, 7.648], [7.524, 4.675, 6.4], [4.392, 1.806, 13.033], [7.769, 8.031, 7.729], [5.844, 2.386, 12.437], [6.704, 9.218, 7.759], [10.482, 6.546, 8.905], [7.433, 6.63, 13.032], [3.265, 4.152, 5.525], [8.193, 6.123, 6.016], [9.105, 8.671, 5.489], [1.806, 2.395, 11.221], [6.815, 5.155, 18.048], [9.319, 0.63, 9.772], [7.006, 2.016, 11.341], [9.963, 10.041, 5.802], [0.976, 9.902, 5.282], [5.645, 8.907, 6.574], [2.952, 1.328, 8.474], [6.282, 0.792, 10.544], [7.117, 8.441, 17.971], [7.006, 6.969, 11.422], [4.029, 7.922, 11.073], [9.681, 0.728, 11.353], [7.202, 1.274, 16.541], [9.466, 5.331, 9.402], [2.338, 2.895, 6.053], [0.541, 1.476, 11.765], [3.604, 6.826, 9.982], [7.09, 5.724, 10.406], [3.351, 7.867, 7.649], [0.69, 3.065, 5.921], [9.98, 10.101, 7.424], [4.397, 5.188, 6.163], [5.187, 10.346, 9.834], [5.969, 9.102, 9.168], [5.352, 0.411, 17.488], [5.934, 4.643, 5.96], [2.359, 10.478, 5.898], [3.961, 5.355, 7.732], [3.424, 9.337, 5.476], [2.252, 0.192, 7.53], [2.692, 1.472, 5.303], [4.458, 0.77, 8.738], [8.807, 7.499, 6.622], [10.143, 7.243, 7.485], [4.354, 6.725, 5.548], [10.474, 7.768, 9.98], [2.172, 1.633, 9.832], [7.588, 3.24, 10.368], [9.003, 0.622, 8.206], [7.481, 0.161, 7.776], [9.918, 9.695, 11.822], [3.973, 4.968, 23.289], [5.123, 3.217, 23.714], [3.058, 8.731, 19.456], [5.395, 9.129, 16.335], [0.71, 7.93, 16.052], [5.647, 6.847, 18.372], [10.373, 3.227, 23.718], [2.662, 3.285, 16.198], [3.999, 0.008, 19.778], [9.338, 10.047, 19.393], [2.681, 3.225, 23.664], [9.162, 6.661, 19.616], [5.444, 4.968, 21.9], [1.704, 5.17, 17.907], [4.238, 5.271, 17.739], [5.443, 8.47, 21.897], [10.37, 10.226, 23.712], [8.12, 8.508, 19.674], [7.928, 10.224, 23.663], [7.97, 8.474, 21.706], [5.444, 1.472, 21.895], [9.85, 4.309, 16.956], [2.678, 10.222, 23.66], [2.222, 0.818, 17.566], [7.652, 1.374, 18.138], [2.722, 1.477, 21.705], [10.072, 6.792, 17.296], [2.721, 8.476, 21.7], [1.842, 3.388, 20.093], [5.12, 10.221, 23.71], [5.118, 6.719, 23.712], [0.204, 1.664, 18.907], [8.871, 1.925, 19.656], [1.309, 10.227, 22.187], [5.665, 1.197, 19.324], [7.972, 4.973, 21.708], [10.369, 6.723, 23.714], [4.357, 8.406, 17.867], [7.927, 6.727, 23.663], [6.731, 10.165, 20.131], [6.562, 3.221, 22.188], [0.44, 10.267, 18.154], [1.312, 3.227, 22.189], [4.8, 8.218, 14.458], [9.241, 7.576, 14.9], [7.973, 1.476, 21.707], [6.674, 6.838, 20.095], [7.93, 3.224, 23.665], [2.86, 5.154, 19.572], [3.971, 8.47, 23.286], [9.221, 8.474, 23.291], [2.421, 1.556, 19.492], [6.558, 6.72, 22.188], [9.224, 4.973, 23.292], [2.677, 6.726, 23.656], [3.976, 1.47, 23.288], [3.972, 6.86, 19.776], [6.042, 4.453, 16.396], [6.56, 10.222, 22.188], [0.193, 8.476, 21.901], [6.77, 2.92, 20.06], [1.662, 8.566, 17.839], [9.994, 9.497, 16.59], [4.235, 2.151, 14.569], [9.225, 1.476, 23.292], [3.846, 1.558, 16.487], [0.194, 1.479, 21.901], [2.722, 4.97, 21.703], [1.307, 6.724, 22.185], [4.532, 5.177, 15.146], [1.678, 8.997, 14.6], [0.193, 4.975, 21.899], [9.563, 5.121, 13.799], [3.351, 9.225, 13.838], [1.733, 6.222, 15.378], [4.068, 2.426, 18.659], [7.121, 10.254, 15.863], [9.328, 3.909, 19.429], [10.32, 5.542, 18.633], [1.287, 6.373, 19.977], [3.054, 7.994, 12.359], [3.17, 2.328, 12.114], [6.15, 7.114, 16.226], [1.522, 10.125, 20.01], [5.996, 2.455, 16.434], [5.816, 6.546, 14.359], [7.478, 4.672, 15.155], [8.423, 2.015, 15.749], [9.291, 3.683, 15.366], [7.635, 4.906, 19.779], [0.268, 3.1, 14.492], [0.581, 4.267, 12.979], [8.278, 8.574, 16.31], [2.904, 5.054, 16.252]]}, "structure_after_r2SCAN": {"cell_angstrom": [10.5, 10.5, 29.0], "elements": "O O O O O Si Si Si Si O Si Si O O O O O O O O Si Si O O Si Si O O O O Si O O Si Si O O Si O O Si Si Si Si O Si O O O O O O Si Si O O O Si O O O O O Si O O O O O Si O O Hf O Hf Hf Hf Hf O O O O O O O O O O O Hf O O O O O O O O O O O O O O Hf Hf Hf O O O O O Hf Hf Hf O O O O O Hf Hf Hf Hf Hf Hf O Hf O Hf Hf O O O O O Hf Hf O O Hf O O O O Nb O O O O Nb O O O O O O Mg O O Nb Mg O Mg Mg Nb", "tags": "0110100111100100111001010110001111000011111110111000011100000000001110012211112111212112212221211212122112122121212112121221222211221111212221121111111111111111111111", "positions_angstrom": [[1.5, 6.109, 8.617], [4.241, 0.105, 12.988], [8.356, 1.399, 12.039], [9.453, 1.032, 5.29], [8.03, 8.087, 11.008], [4.208, 8.184, 6.296], [9.647, 2.476, 6.085], [9.094, 6.546, 13.676], [9.632, 8.198, 11.292], [4.082, 9.455, 10.626], [7.971, 4.603, 9.54], [3.072, 6.487, 8.484], [7.533, 4.379, 7.987], [9.981, 7.127, 12.446], [8.498, 3.562, 5.672], [2.8, 2.696, 7.61], [3.979, 10.122, 15.636], [1.361, 3.882, 11.302], [5.52, 7.385, 11.651], [9.347, 2.106, 7.648], [7.524, 4.675, 6.4], [4.412, 1.747, 13.086], [7.769, 8.031, 7.729], [5.824, 2.353, 12.41], [6.704, 9.218, 7.759], [10.479, 6.536, 8.905], [7.485, 6.548, 13.073], [3.265, 4.152, 5.525], [8.193, 6.123, 6.016], [9.105, 8.671, 5.489], [1.828, 2.368, 11.252], [6.965, 5.024, 18.128], [9.312, 0.62, 9.769], [7.0, 1.987, 11.331], [9.963, 10.041, 5.802], [0.976, 9.902, 5.282], [5.645, 8.907, 6.574], [2.952, 1.328, 8.474], [6.291, 0.764, 10.528], [7.279, 8.288, 18.074], [7.037, 6.914, 11.473], [4.06, 7.892, 11.096], [9.674, 0.709, 11.352], [7.356, 1.15, 16.62], [9.477, 5.303, 9.384], [2.338, 2.895, 6.053], [0.526, 1.476, 11.743], [3.603, 6.819, 9.986], [7.127, 5.677, 10.444], [3.351, 7.867, 7.649], [0.69, 3.065, 5.921], [9.98, 10.101, 7.424], [4.397, 5.188, 6.163], [5.183, 10.328, 9.83], [5.965, 9.09, 9.158], [5.497, 0.276, 17.571], [5.934, 4.643, 5.96], [2.359, 10.478, 5.898], [3.961, 5.355, 7.732], [3.424, 9.337, 5.476], [2.252, 0.192, 7.53], [2.692, 1.472, 5.303], [4.458, 0.77, 8.738], [8.807, 7.499, 6.622], [10.143, 7.243, 7.485], [4.354, 6.725, 5.548], [10.461, 7.738, 9.997], [2.23, 1.623, 9.865], [7.599, 3.203, 10.352], [9.003, 0.622, 8.206], [7.481, 0.161, 7.776], [9.922, 9.679, 11.82], [4.165, 4.811, 23.393], [5.315, 3.06, 23.817], [3.228, 8.579, 19.547], [5.517, 9.005, 16.403], [0.839, 7.794, 16.148], [5.807, 6.714, 18.467], [10.565, 3.07, 23.821], [2.786, 3.135, 16.297], [4.175, -0.144, 19.869], [9.518, 9.875, 19.494], [2.873, 3.068, 23.768], [9.322, 6.489, 19.693], [5.636, 4.811, 22.004], [1.873, 5.026, 18.005], [4.388, 5.146, 17.81], [5.635, 8.313, 22.001], [10.562, 10.069, 23.816], [8.283, 8.359, 19.77], [8.12, 10.067, 23.767], [8.162, 8.317, 21.81], [5.636, 1.314, 21.998], [9.987, 4.168, 17.01], [2.871, 10.065, 23.764], [2.392, 0.678, 17.665], [7.819, 1.221, 18.216], [2.915, 1.32, 21.809], [10.229, 6.622, 17.366], [2.913, 8.318, 21.804], [2.011, 3.242, 20.197], [5.312, 10.064, 23.814], [5.31, 6.562, 23.816], [0.369, 1.506, 19.019], [9.031, 1.768, 19.748], [1.501, 10.07, 22.291], [5.832, 1.041, 19.404], [8.164, 4.816, 21.812], [10.561, 6.566, 23.817], [4.516, 8.286, 17.961], [8.119, 6.57, 23.767], [6.917, 10.02, 20.226], [6.754, 3.064, 22.292], [0.609, 10.121, 18.254], [1.504, 3.07, 22.293], [4.914, 8.126, 14.504], [9.32, 7.457, 14.971], [8.165, 1.319, 21.81], [6.84, 6.69, 20.192], [8.123, 3.067, 23.768], [3.033, 5.002, 19.671], [4.163, 8.313, 23.39], [9.414, 8.316, 23.395], [2.592, 1.413, 19.595], [6.75, 6.563, 22.292], [9.417, 4.816, 23.396], [2.869, 6.568, 23.76], [4.168, 1.313, 23.392], [4.14, 6.714, 19.869], [6.174, 4.328, 16.479], [6.752, 10.065, 22.291], [0.385, 8.318, 22.005], [6.95, 2.768, 20.159], [1.816, 8.413, 17.915], [10.132, 9.351, 16.704], [4.364, 2.062, 14.638], [9.417, 1.319, 23.396], [3.991, 1.435, 16.568], [0.387, 1.322, 22.005], [2.914, 4.813, 21.807], [1.499, 6.567, 22.288], [4.657, 5.037, 15.231], [1.803, 8.874, 14.703], [0.385, 4.818, 22.003], [9.639, 5.049, 13.828], [3.453, 9.144, 13.913], [1.881, 6.091, 15.473], [4.235, 2.292, 18.78], [7.251, 10.131, 15.947], [9.495, 3.743, 19.503], [10.482, 5.378, 18.708], [1.464, 6.214, 20.074], [3.121, 7.949, 12.407], [3.135, 2.276, 12.237], [6.263, 6.998, 16.302], [1.699, 9.968, 20.104], [6.14, 2.328, 16.532], [5.883, 6.433, 14.448], [7.599, 4.525, 15.228], [8.561, 1.896, 15.807], [9.411, 3.575, 15.409], [7.815, 4.77, 19.864], [0.382, 3.025, 14.498], [0.685, 4.232, 13.019], [8.405, 8.461, 16.397], [3.03, 4.906, 16.343]]}, "run_times": ["melt and quench of 2 cells with the learned potential PET-MAD, 64 runs (166 atoms): 3,460 to 5,289 s each on 4 vCPUs (AMD EPYC).", "r²SCAN relaxation, 128 runs (166 atoms): 103 to 1,461 s each on 16 vCPUs (AMD EPYC, Intel Xeon).", "HSE06 single point, 4 runs (166 atoms): 423 to 511 s each on 16 vCPUs (AMD EPYC)."]}